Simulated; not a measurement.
{"formula": "Sr2PtAu3Ga4", "space_group": "P-4m2", "property": "plasma frequency and Fermi velocity", "method": {"name": "r²SCAN", "program": "The DFT code and BoltzTraP2 26.3.1", "known_error": "In our tests on 28 metals, its plasma frequencies missed the measured ones by 13% in the median and were mostly too high, most of all in the magnets Fe and FeSn, at 1.7 and 2.6 times the measured."}, "notes": ["BoltzTraP2 interpolated the bands from 654 irreducible k-points. The sums over the Fermi surface are at 300 K, without spin–orbit coupling. The plasma frequency is Drude's, unscreened. All electrons are taken to have one mean free path λ, which isn't calculated. Correlations that make electrons heavier are left out."], "structure": {"cell": {"a": 4.464, "c": 10.521}, "sites": [["Sr", "2g", 0, 0.5, 0.2476], ["Pt", "1a", 0, 0, 0], ["Au", "1b", 0.5, 0.5, 0], ["Au", "2g", 0, 0.5, 0.6333], ["Ga", "1c", 0.5, 0.5, 0.5], ["Ga", "1d", 0, 0, 0.5], ["Ga", "2g", 0, 0.5, 0.8799]], "relaxed_in": "r²SCAN", "starting_structure": "a calculated one from the Alexandria database"}, "values": {"plasma_frequency_eV": 5.03, "rms_fermi_velocity_1e5_m_per_s": 6.76, "resistivity_times_mean_free_path_1e-16_ohm_m2": 13.9, "lowest_plasma_frequency_eV": 3.33, "highest_plasma_frequency_eV": 5.69, "resistivity_times_mean_free_path_along_best_axis_1e-16_ohm_m2": 10.6, "resistivity_times_mean_free_path_along_worst_axis_1e-16_ohm_m2": 35.3}, "ground_state": {"method": "r²SCAN", "program": "dft", "energy_above_hull_meV_per_atom": 21, "magnetic_order": "none"}, "notes_on_the_results": {"notes": ["The plasma frequency is 5.69 eV in the ab plane and 3.33 along c, with a root mean square of 5.03. On their own k-mesh, these sums have 0.44 states per eV and atom at the Fermi level.", "The resistivity times λ is 10.6 × 10⁻¹⁶ Ω m² in the ab plane and 35.3 along c, with a harmonic mean of 13.9."]}, "run_times": {"this_property": ["r²SCAN single point with band energies (10 atoms, 256 k-points, bands at 50 k-points): 31 s on 4 vCPUs (AMD EPYC).", "r²SCAN single point with band energies, 6 runs (10 atoms, 256 k-points): from 17 s (bands at 105 k-points) to 41 s (bands at 320 k-points) on 16 vCPUs (AMD EPYC), summing to 3.2 min.", "BoltzTraP2, band interpolation and Boltzmann transport, 4 runs (10 atoms, 8 bands): from 6 s (50 irreducible k-points) to 10 s (654 irreducible k-points) on 4 vCPUs (AMD EPYC), summing to 29 s.", "Together these used 55 vCPU-minutes."]}}